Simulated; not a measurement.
{"formula": "Tl4PbTe3", "space_group": "I4/mcm", "property": "relaxed structure and ground state", "method": {"name": "AM05", "program": "VASP 6.6.1", "in_general": "The crystal is relaxed with density functional theory in VASP, a plane-wave PAW code, using AM05, a GGA functional, with spin. DFT starts from a learned potential's guess (PET-MAD or PET-OMat) where that lies near the starting structure, and from the starting structure too where the guess goes far. A few collinear magnetic orders are tried wherever a moment survives, and the relaxation keeps the starting symmetry unless such an order lowers it. All this is at 0 K, for perfectly ordered crystals, without zero-point energy, spin–orbit coupling, a Hubbard U or long-range dispersion forces. VASP gives the energies, forces and stresses, and our own optimiser moves the atoms and the cell, with the stress corrected for the finite cutoff."}, "structure": {"cell": {"a": 8.806, "c": 13.127}, "sites": [["Tl", "16l", 0.1461, 0.6461, 0.1591], ["Pb", "4c", 0, 0, 0], ["Te", "4a", 0, 0, 0.25], ["Te", "8h", 0.3373, 0.8373, 0]], "relaxed_in": "AM05", "starting_structure": "a measured one from the Crystallography Open Database", "before_relaxation": {"space_group": "I4/mcm", "cell": {"a": 8.849, "c": 13.059}, "sites": [["Tl", "16l", 0.1476, 0.6476, 0.162], ["Pb", "4c", 0, 0, 0], ["Te", "4a", 0, 0, 0.25], ["Te", "8h", 0.336, 0.836, 0]]}}, "values": {"volume_Å3_per_atom": 31.81, "density_g_per_cm3": 9.18, "formation_energy_eV_per_atom": -0.294, "band_gap_eV": 0.0, "magnetic_order": "none"}, "measured": ["Measured at an unlisted temperature: a = 8.849 Å and c = 13.059 Å (Inorganic Materials (USSR) 24, 1265, 1988; COD 1539243). The relaxed volume is 0.5% smaller. In the measured cell, the relaxed fractional coordinates put every atom within 0.05 Å of its measured place."], "notes_on_the_results": {"notes": ["Relaxed Tl₄PbTe₃: space group I4/mcm, 16 atoms in the primitive cell, 31.81 Å³ per atom, 9.18 g/cm³", "Neighbours: Tl has 5 Te (1 at 3.17, 2 at 3.43 and 2 at 3.58 Å) and 4 Tl (2 at 3.51, 1 at 3.52 and 1 at 3.64 Å). Pb has 6 Te (2 at 3.28 and 4 at 3.30 Å) [PbTe₆ octahedron]. Te1 has 2 Pb at 3.28 Å and 8 Tl at 3.58 Å. Te2 has 6 Tl (2 at 3.17 and 4 at 3.43 Å) and 2 Pb at 3.30 Å. The shortest Tl–Pb distance is 3.97 Å.", "Formation energy: −0.294 eV per atom, from hcp Tl (space group P6_3/mmc), fcc Pb (space group Fm-3m) and trigonal Te (space group P3_121).", "Magnetism: no moments survive from a start with parallel spins.", "Band gap (AM05): none, or under 0.05 eV, as the valence and conduction bands touch or nearly do. The density of states at the Fermi level, averaged over about 0.1 eV, is under 0.02 per eV per atom."]}, "run_times": {"this_calculation": ["VASP, AM05 single point (16 atoms, 2×2×2 k-mesh, spin-polarised, light settings): 66 s on 32 vCPUs (Intel Xeon).", "The learned potential PET-OMat, finite-difference Hessian to precondition DFT's relaxation, 3 runs (16 atoms): 8 to 9 s each on 4 vCPUs (Intel Xeon), summing to 26 s.", "VASP, AM05 relaxation, 3 runs (16 atoms): from 3.6 min (3×3×3 k-mesh, 4 steps) to 16 min (5×5×5 k-mesh, 3 steps) on 32 vCPUs, summing to 27 min.", "VASP, AM05 single point with band energies (16 atoms, 5×5×5 k-mesh, bands at 113 k-points): 7.3 min on 32 vCPUs (AMD EPYC).", "Together these used 19 vCPU-hours."]}}